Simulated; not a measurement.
{"formula": "Sc5AuGa4", "space_group": "P4/mmm", "property": "relaxed structure and formation energy", "method": {"name": "r²SCAN", "program": "dft", "known_error": "On alloys and other crystals with few anions or none in our tests, it missed measured formation enthalpies by 0.05 eV per atom and volumes by 1.5% on average. Its competing phases and elements may have used any of our builds. Put on one zero, their energies agreed within 0.13 meV per atom in nine of ten, but about one magnetic run in fifty ended in another state."}, "notes": ["A learned potential took the relaxation's first steps, and DFT finished it. No distortion of lower symmetry was looked for, except any that an order of spins or orbitals brings, so the crystal may be unstable against one.", "The values with spin–orbit coupling rest on a further run, with no atom moved. All the others leave it out.", "The hull is built from a list of measured and predicted phases of these elements, in the same method. Most of those were relaxed by a learned potential and then loosely by DFT, which in a few left the potential's cell as it was.", "In our tests the cohesive energies of 22 transition metals missed by 0.4 eV per atom on average, and a compound carries its elements' errors in proportion.", "The states at the Fermi level are averaged over about 0.1 eV.", "A label such as Sc1 counts that element's sites, in the structure's order.", "The formation energy is relative to hcp Sc (ferromagnetic in r²SCAN, unlike the real metal; the moments lower that metal by about 40 meV per Sc atom), fcc Au and α-Ga.", "Our list of phases has no other structure of this formula, so none was compared."], "values": {"formation_energy_eV_per_atom": -0.677, "energy_above_hull_meV_per_atom": 42, "cohesive_energy_eV_per_atom": 4.17, "band_gap_eV": 0.0, "states_at_fermi_level_per_eV_per_atom": 0.51, "unenhanced_sommerfeld_coefficient_mJ_per_K2_per_mol_of_atoms": 1.19, "density_g_per_cm3": 6.18, "volume_Å3_per_atom": 18.83, "magnetic_order": "none", "formation_energy_with_spin_orbit_eV_per_atom": -0.684, "band_gap_with_spin_orbit_eV": 0.0, "states_at_fermi_level_with_spin_orbit_per_eV_per_atom": 0.49, "dimensions_of_bonding": 3, "is_polar": false, "nearest_neighbours_Å": {"Sc–Ga": 2.89, "Sc–Au": 2.92}, "neighbours": {"Sc1": "8 Ga at 2.89 Å and 6 Sc (2 at 3.30 and 4 at 3.37 Å)", "Sc2": "8 Ga (4 at 2.89 and 4 at 2.90 Å) and 6 Sc (1 at 3.30, 1 at 3.32 and 4 at 3.37 Å)", "Sc3": "4 Ga at 2.91 Å, 4 Au at 2.92 Å and 6 Sc (1 at 3.32, 4 at 3.37 and 1 at 3.38 Å)", "Au": "8 Sc at 2.92 Å, 2 Ga at 3.36 Å and 4 Au at 3.37 Å", "Ga1": "8 Sc (4 at 2.89 and 4 at 2.90 Å) and 6 Ga (1 at 3.29, 1 at 3.30 and 4 at 3.37 Å)", "Ga2": "8 Sc (4 at 2.89 and 4 at 2.91 Å), 5 Ga (1 at 3.30 and 4 at 3.37 Å) and 1 Au at 3.36 Å"}, "lowest_mixture_of_other_formulas": [{"formula": "ScGa", "space_group": "Cmcm", "share_of_atoms": 0.8, "formation_energy_eV_per_atom": -0.683, "structure_is_from": "the Materials Project"}, {"formula": "ScAu", "space_group": "Cmcm", "share_of_atoms": 0.2, "formation_energy_eV_per_atom": -0.86, "structure_is_by_analogy": true}], "energy_above_that_mixture_meV_per_atom": 42}, "structure": {"cell": {"a": 3.366, "c": 16.62}, "sites": [["Sc", "1a", 0, 0, 0], ["Sc", "2g", 0, 0, 0.1985], ["Sc", "2g", 0, 0, 0.3984], ["Au", "1d", 0.5, 0.5, 0.5], ["Ga", "2h", 0.5, 0.5, 0.099], ["Ga", "2h", 0.5, 0.5, 0.2976]], "relaxed_in": "r²SCAN", "before_relaxation": {"source": "a calculated one from the Alexandria database", "space_group": "P4/mmm", "cell": {"a": 3.372, "c": 16.828}, "sites": [["Sc", "1a", 0, 0, 0], ["Sc", "2g", 0, 0, 0.1985], ["Sc", "2g", 0, 0, 0.3987], ["Au", "1d", 0.5, 0.5, 0.5], ["Ga", "2h", 0.5, 0.5, 0.099], ["Ga", "2h", 0.5, 0.5, 0.2978]]}}, "notes_on_the_results": {"notes": ["The ScAu in the mixture lies 5 meV per atom below a measured form, which is in space group Pm-3m (COD 1510291).", "The relaxed crystal is itself among the listed phases, one from Alexandria.", "No lower state came from starting with parallel or opposed spins."]}, "run_times": {"relaxation_and_ground_state": ["The learned potential PET-MAD, first guess at the structure, which DFT may not use (10 atoms): 8 s on 4 vCPUs (AMD EPYC).", "r²SCAN single point, 11 runs (10 atoms): from 11 s (256 k-points, light settings) to 30 s (256 k-points, spin-polarised, light settings) on 4 vCPUs (AMD EPYC), summing to 3.7 min.", "r²SCAN single point, 2 runs (20 atoms, 128 k-points, spin-polarised, light settings): 14 to 15 s each on 16 vCPUs (AMD EPYC).", "r²SCAN relaxation (10 atoms, 256 k-points, 5 steps): 11 s on 16 vCPUs (AMD EPYC).", "r²SCAN single point with band energies (10 atoms, 256 k-points, bands at 141 k-points): 17 s on 16 vCPUs (AMD EPYC).", "r²SCAN single point with density of states (10 atoms, 98 k-points, 784-point k-mesh for the density of states): 16 s on 4 vCPUs (AMD EPYC).", "r²SCAN+SOC single point with density of states (10 atoms, 98 k-points, 784-point k-mesh for the density of states): 25 s on 16 vCPUs (AMD EPYC).", "Together these used 38 vCPU-minutes."]}}